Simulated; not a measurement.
{"formula": "Ca3Ti2O7", "space_group": "Cmc2_1", "property": "point defect", "of": {"defect": "Li on Ca's site", "site": ["Ca", "8b", 0.1876, 0.2415, 0.0761]}, "method": {"name": "r²SCAN supercell at one k-point, searched from several starting structures in PBEsol, corrected for its size, and set against HSE06's band edges", "program": "VASP 6.6.1, with our DFT code for the band edges and the permittivity, and pydefect 0.10.1 for the correction", "known_error": "Twenty-four acceptors' levels were 0.26 eV from measured ones on average, and mostly too deep; formation energies were 0.5 eV off for Schottky and Frenkel pairs, nearly all in halides, and a like calculation of neutral oxygen vacancies was 0.8 eV off."}, "notes": ["Charges from +1 to −1 were calculated, in a supercell of 96 atoms whose images lie 10.9 Å apart. There, at one mean-value k-point, away from Γ, VASP relaxed nine defect structures with PBEsol, and then, with r²SCAN, the best at each charge that the defect held. A relaxation stops, often at its first step in the second functional, once it is predicted to gain under 4 meV more in the first or 8 meV in the second, and that gain is counted. One that runs out of steps may have up to 50 meV left. The size correction (after Kumagai and Oba) uses a static permittivity of 25 to 100 by axis. Of two sites it is on the one that is lowest at a charge of −1, by 0.31 eV in PBEsol. Its other charges were started only there, and on another site its levels may differ.", "This Li has no valence electron left to give once the defect's charge is −1, so at +1 the further holes are on the host's atoms, some of which may have formed a new bond. Only the nearest neighbours are listed, so longer bonds may be left out. In such a compound of Ti, HSE06's gap may be too wide as well as too narrow, and the levels' depths err with it. The edges' error also passes into the formation energies of charged states, and of those with a shallow or localised carrier.", "The remaining notes are on the crystal's structure and ground state.", "The gap in r²SCAN is typically 20 to 30% too narrow, by our tests."], "values": {"host_band_gap_eV": 4.06, "stable_charges": [1, -1], "transition_levels": [{"charges": "+1/-1", "above_valence_band_eV": 0.99, "below_conduction_band_eV": 3.07}], "formation_energy_with_fermi_level_at_valence_band_top_eV": {"+1": 0.9, "-1": 2.88}, "formation_energy_with_fermi_level_in_mid_gap_eV": 0.85, "growth_for_these_energies": {"favours_the_defect": "most", "chemical_potentials_from_elements_at_0_K_eV": {"Li": -2.68, "Ca": -5.37}, "in_equilibrium_with": ["the phases into which the crystal would decompose, in its place", "O₂ gas at 1000 K and 1 bar", "solid CaTiO₃ from the Materials Project", "solid Li₂TiO₃ from the Materials Project"]}}, "structure": {"cell": {"a": 19.385, "b": 5.406, "c": 5.451}, "sites": [["Ca", "4a", 0, 0.2462, 0], ["Ca", "8b", 0.1876, 0.2415, 0.0761], ["Ti", "8b", 0.0996, 0.2499, 0.5438], ["O", "4a", 0, 0.3215, 0.5516], ["O", "8b", 0.0843, 0.0388, 0.2446], ["O", "8b", 0.1121, 0.4601, 0.824], ["O", "8b", 0.1976, 0.1861, 0.5164]], "relaxed_in": "r²SCAN", "starting_structure": "a calculated one from the Materials Project"}, "ground_state": {"method": "r²SCAN", "program": "our DFT code", "energy_above_hull_meV_per_atom": 11, "magnetic_order": "none"}, "notes_on_the_results": {"notes": ["Aligned by the mean electrostatic potential, HSE06's valence-band top lies 0.70 eV below r²SCAN's, and its conduction-band bottom 0.47 eV above r²SCAN's, whose gap is 2.89 eV with the supercell's settings. Unless it is said below, a deep level stays put while those edges move, so its depth changes by that edge's shift.", "The level (+1/−1) takes more than one electron at once (negative U), and there the charge 0 lies 0.12 eV higher with its hole self-trapped (and its self-interaction taken out).", "At a charge of −1, it has 3 O at 2.05 to 2.20 Å, where Ca had 6 O at 2.28 to 2.56 Å (of which 3 O are now 2.86 to 3.25 Å away), and lies 0.6 Å off the site. At a charge of +1, it has 4 O at 2.04 to 2.45 Å, where Ca had 6 O at 2.28 to 2.56 Å (of which 2 O are now 2.69 to 2.85 Å away), and lies 0.3 Å off the site, and one O atom has moved 1.5 Å towards the defect's site.", "These energies put the crystal 11 meV per atom above its competing phases of other formulas, which is within the functional's error, so it is taken as level with them, which narrows the chemical potentials' range or fixes them.", "The following capture's numbers are only for information, and aren't settled, since one of its two states is never stable. At a charge of 0 the defect can capture an electron from the conduction-band bottom, which frees 3.19 eV. The atoms then move, by 2.4 amu^½ Å in mass-weighted distance, and give 1.23 eV to phonons, so the emission peaks at 1.96 eV. Of that relaxation, 0.35 eV is the correction for the cell's size, mostly for the ions' polarisation beyond it. The motion and its forces are only those within the cell. By the forces that set off that motion, the phonons' mean energy is 54 meV, and so the Huang–Rhys factor is 23. That makes the band 0.61 eV wide at half its height in the cold, and 0.69 eV at 300 K. The two states' parabolas cross 0.78 eV up, which is the classical barrier to capture without light. Any error in HSE06's gap passes into these energies. This capture is at the level (0/−1), 0.87 eV above the valence-band top and 3.19 eV below the conduction-band bottom. That isn't among the levels above, since the state at a charge of 0 misses being stable by 0.12 eV where it comes nearest. In that state the hole traps itself. 78% of its orbital is on one O. The O's bond to Ti, of 1.91 Å, lengthens by 0.30 Å, its bond to Li, of 2.05 Å, lengthens by 0.07 Å, and its 2 bonds to Ca, of 2.35 to 2.45 Å, lengthen by 0.03 Å.", "With the Fermi level at the valence-band top, the formation energy is 2.01 eV at a charge of 0. By these runs that charge is never stable.", "O₂ is taken as no richer than at 1000 K and 1 bar, and all else is at 0 K. With the Fermi level less than 1.18 eV below the conduction-band bottom its energy is below zero, so it would form until it had pushed the Fermi level back."]}, "run_times": {"this_property": ["Our DFT code, r²SCAN single point (24 atoms, 36 k-points): 16 s on 4 vCPUs (AMD EPYC).", "Our DFT code, HSE06 single point with band energies (24 atoms, 36 k-points, bands at 3 k-points): 1.9 min on 16 vCPUs (AMD EPYC).", "Our DFT code, r²SCAN single point with band energies (24 atoms, 72 k-points, bands at 4 k-points): 28 s on 4 vCPUs (AMD EPYC).", "Our DFT code, r²SCAN DFPT Γ-point phonons, permittivity and Born charges with their ground state (24 atoms, 75 k-points, further k-points of its own for the field's response): 2.0 min on 16 vCPUs (AMD EPYC).", "pydefect, finite-size charge corrections, 18 runs: 2 to 6 s each on 4 vCPUs, summing to 56 s.", "Its runs, timed or not, include those on the perfect crystal, and any on an element, but not those behind its hull of competing phases."]}}